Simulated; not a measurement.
{"formula": "LaAg3P2S8", "space_group": "C2/c", "property": "point defect", "of": {"defect": "As on S's site", "site": ["S", "8f", 0.1256, 0.0516, 0.0173]}, "method": {"name": "HSE06 supercell at one k-point, with the atoms held where r²SCAN left them after a search in PBEsol, and corrected for its size, with a higher spin's energy counted from its closed shell's by a second code", "program": "VASP 6.6.1, with our DFT code for the band gap and the permittivities, our DFT code for the energy of a higher spin against its closed shell, and pydefect 0.10.1 for the correction", "known_error": "Only two deep acceptors' levels were checked, which were 0.06 and 0.13 eV deeper than measured. None of those checks against measurement had a state whose energy was counted from its closed shell's by a second code, as one is here."}, "notes": ["The remaining notes are on the crystal's structure and ground state.", "r²SCAN puts Cu's and Ag's filled d levels too high, so such a compound's gap is typically 0.6 to 1.1 eV too narrow, and can close."], "caution": "Some of these results are doubtful; see the notes after them.", "structure": {"cell": {"a": 16.995, "b": 9.477, "c": 9.63, "beta": 123.26}, "sites": [["Ag", "4e", 0, 0.0688, 0.25], ["Ag", "8f", 0.1488, 0.1105, 0.7663], ["La", "4e", 0, 0.4631, 0.25], ["P", "8f", 0.1003, 0.2504, 0.0679], ["S", "8f", 0.0402, 0.3131, 0.5756], ["S", "8f", 0.1256, 0.0516, 0.0173], ["S", "8f", 0.1391, 0.2494, 0.3094], ["S", "8f", 0.172, 0.3988, 0.0269]], "relaxed_in": "r²SCAN", "starting_structure": "a guess, made by putting other elements into another crystal's structure, and relaxing or resizing it with learned potentials"}, "values": {"host_band_gap_eV": 3.04, "stable_charges": [1, 0, -1], "transition_levels": [{"charges": "+1/0", "above_valence_band_eV": 0.36, "below_conduction_band_eV": 2.68}, {"charges": "0/-1", "above_valence_band_eV": 1.34, "below_conduction_band_eV": 1.7}]}, "ground_state": {"method": "r²SCAN", "program": "our DFT code", "energy_above_hull_meV_per_atom": 12, "magnetic_order": "none"}, "notes_on_the_results": {"notes": ["Charges from +1 to −1 were calculated, in a supercell of 56 atoms whose images lie 9.5 Å apart. There, at one mean-value k-point, away from Γ, VASP relaxed eleven defect structures with PBEsol, and then, with r²SCAN, the best at each charge that the defect held. A relaxation stops, often at its first step in the second functional, once it is predicted to gain under 4 meV more in the first or 8 meV in the second, and that gain is counted. One that runs out of steps may have up to 50 meV left. The size correction (after Kumagai and Oba) uses a static permittivity of 7.1 to 12.4 by axis. Of three sites it is on the one that is lowest at a charge of −1, by 0.27 and 0.32 eV in PBEsol. Its other charges were started only there, and on another site its levels may differ. Of the four sites that S has, only three were calculated.", "VASP then ran HSE06 on four of the defect's structures and on the perfect cell, with the atoms held. Those are the states that were stable in r²SCAN or might become so, and the hybrid hasn't tested any other charge. The valence-band top is the perfect cell's highest level, moved by r²SCAN's step from its k-point to the true top, and the gap of 3.0 eV is HSE06's by our DFT code.", "As the Fermi level rises through the gap, the defect's charge goes from +1 to 0, then −1. (+1/0) lies 0.36 eV above the valence-band top and 2.68 eV below the conduction-band bottom. (0/−1) lies 1.34 eV above the valence-band top and 1.70 eV below the conduction-band bottom.", "At a charge of −1, it has 1 P at 2.23 Å and 3 Ag at 2.54 to 2.63 Å, where S had 1 P at 2.05 Å and 3 Ag at 2.54 to 2.71 Å, and lies 0.3 Å off the site. At a charge of 0, with one unpaired electron and 51% of the atoms' spin on one As, it has 1 P at 2.28 Å and 3 Ag at 2.52 to 2.64 Å, where S had 1 P at 2.05 Å and 3 Ag at 2.54 to 2.71 Å. At a charge of +1, with two unpaired electrons and 44% of the atoms' spin on one As, it has 1 P at 2.30 Å and 3 Ag at 2.58 to 2.68 Å, where S had 1 P at 2.05 Å and 3 Ag at 2.54 to 2.71 Å.", "Where a closed shell's last filled and first empty orbitals lay close in energy and were at least partly localised, our DFT code relaxed it in r²SCAN both without spin and as a triplet. For the charge of +1, where they lay 0.32 eV apart, the triplet was then relaxed in VASP too, and there it lies 0.02 eV higher than the closed shell. So the spin at +1 is unsure in r²SCAN. Our DFT code then ran HSE06 on both spins, each held at its own structure in r²SCAN. The higher spin's energy is VASP's for the closed shell plus our DFT code's difference, and its atoms' spins are our DFT code's, by Hirshfeld's partition. In HSE06 the triplet at +1 is 0.08 eV lower than the closed shell, and takes its place. That is too near for HSE06 to settle the spin. No state with opposed spins and no net moment was sought.", "Much of the conduction-band bottom lies on La, whose 4f levels r²SCAN misplaces, so the defect's levels are less sure than usual.", "Each charge's spin was chosen at a k-point that splits degenerate levels, and in PBEsol unless another came close there or a triplet was run as above, so a higher one may be the true one. Only the nearest neighbours are listed, so longer bonds may be left out.", "HSE06 often makes so wide a gap too narrow, by a few tenths of an eV or, in the widest, by over 2 eV, so levels may lie further from one edge or both than is given, and one just inside the true gap may be missed."]}, "run_times": {"this_property": ["Our DFT code, r²SCAN single point (28 atoms, 16 k-points): 10 s on 4 vCPUs (AMD EPYC).", "Our DFT code, HSE06 single point with band energies (28 atoms, 16 k-points, bands at 4 k-points): 3.6 min on 32 vCPUs (Intel Xeon).", "Our DFT code, r²SCAN single point with band energies (28 atoms, 3×3×3 k-mesh, bands at 4 k-points): 15 s on 16 vCPUs (Intel Xeon).", "Our DFT code, r²SCAN DFPT Γ-point phonons, permittivity and Born charges with their ground state (28 atoms, 3×3×3 k-mesh, further k-points of its own for the field's response): 4.0 min on 16 vCPUs (Intel Xeon).", "pydefect, finite-size charge corrections, 21 runs: 2 to 4 s each on 4 vCPUs (AMD EPYC), summing to 54 s.", "Our DFT code, r²SCAN relaxation of a supercell's atoms, to compare its spins, 2 runs (56 atoms, 1 k-point): 75 s (3 steps) and 5.9 min (spin-polarised, 8 steps) on 4 vCPUs (Intel Xeon).", "Our DFT code, HSE06 single point of a supercell, to compare its spins, 2 runs (56 atoms, 1 k-point): 3.2 min and 6.5 min (spin-polarised) on 4 vCPUs (Intel Xeon).", "Its runs, timed or not, include those on the perfect crystal, and the semilocal search for the defect's structures."]}}